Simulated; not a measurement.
{"formula": "C2H7FeO8P", "space_group": "P2_1/c", "property": "altermagnetism and spin splitting", "method": {"name": "r²SCAN+U+rVV10 (U = 2.5 eV on Fe)", "program": "dft", "known_error": "Its classing of a given order agreed with a second analysis for all 137 antiferromagnets in our tests, and r²SCAN overstated the largest splitting by 40% in the one metal that we set against photoemission (Yang et al., arXiv:2405.12575)."}, "notes": ["These values belong to the calculated collinear order, which may well not be the real one, and another order would have others.", "The splittings leave out spin–orbit coupling, and are between each band and the same band of the other spin at its k-point. A mean splitting is over a mesh of 251 k-points that is skewed to keep off the planes where symmetry allows no splitting. Bands are paired in order of energy, which understates a splitting where they cross.", "The remaining notes are on the crystal's structure and ground state.", "In our tests on oxides, the gap in r²SCAN with a U missed measured ones by 0.5 eV on average, and was about as often too wide as too narrow.", "r²SCAN+U+rVV10 can choose the wrong magnetic order, or give one to a crystal that really has none."], "caution": "Some of these results are doubtful; see the notes after them.", "structure": {"cell": {"a": 5.64, "b": 15.359, "c": 7.762, "beta": 108.23}, "sites": [["Fe", "4e", 0.2344, 0.1335, 0.4798], ["H", "4e", 0.0126, 0.7253, 0.7552], ["H", "4e", 0.0389, 0.5693, 0.8283], ["H", "4e", 0.2165, 0.6304, 0.9756], ["H", "4e", 0.2113, 0.6951, 0.497], ["H", "4e", 0.273, 0.072, 0.9967], ["H", "4e", 0.4605, 0.5191, 0.1496], ["H", "4e", 0.4458, 0.5569, 0.714], ["C", "4e", 0.1381, 0.5726, 0.3588], ["C", "4e", 0.2044, 0.6685, 0.3647], ["P", "4e", 0.4856, 0.1818, 0.1658], ["O", "4e", 0.0207, 0.0427, 0.2819], ["O", "4e", 0.028, 0.7138, 0.2195], ["O", "4e", 0.0482, 0.6271, 0.8865], ["O", "4e", 0.2577, 0.5284, 0.4934], ["O", "4e", 0.2837, 0.1383, 0.0027], ["O", "4e", 0.437, 0.2227, 0.6692], ["O", "4e", 0.4556, 0.0441, 0.6605], ["O", "4e", 0.4948, 0.6342, 0.1563]], "relaxed_in": "r²SCAN+U+rVV10 (U = 2.5 eV on Fe)", "starting_structure": "a measured one from the Crystallography Open Database"}, "values": {"is_altermagnet": true, "largest_spin_moment_within_a_sphere_μB": 3.48, "wave_type": "d", "mean_splitting_in_the_top_1_eV_of_filled_states_eV": 0.0, "mean_splitting_in_the_bottom_1_eV_of_empty_states_eV": 0.004, "largest_splitting_in_those_filled_states_eV": 0.0, "is_clearly_below_other_sorts_of_order": false, "best_other_order_less_best_altermagnet_meV_per_magnetic_atom": 0.0}, "ground_state": {"method": "r²SCAN+U+rVV10", "program": "dft", "energy_above_hull_meV_per_atom": 92, "magnetic_order": "antiferromagnetic", "kind_of_order_is_decided_in_this_method": false}, "notes_on_the_results": {"notes": ["In the calculated order, spins are parallel out to 5.03 Å, and opposed in all of the Fe–Fe pairs at 5.28 Å and in none at 5.64 Å. The real crystal's pattern can be another.", "It is an altermagnet, of d-wave type. No translation or inversion takes one spin's atoms to the other's, but a twofold screw rotation does. So the two spins' bands are split, with a sign that changes across two surfaces through Γ. Of the orders that were searched, the best that isn't an altermagnet lies within 0.5 meV per Fe of it, which is too close to rank. That compares the best order of each sort on the structure and k-points of the search's rougher runs, and so leaves out what each gains by relaxing. An order that alternates from cell to cell is no altermagnet. For each of the 7 distinct ways to double the cell, the one that is most like this order was also run, with no atom moved from this order's own relaxed structure. The lowest of those, which alternates across the (110) planes, lies within 0.5 meV per Fe of it, which is too close to rank. The energy that is given for the best other order counts the lowest of the doubled cells too.", "The remaining notes are on the crystal's structure and ground state.", "The magnetic order is undecided, since the lowest states are too close to rank with confidence."]}, "run_times": {"this_property": ["r²SCAN+U+rVV10 single point with band energies (76 atoms, 60 k-points, bands at 125 k-points, spin-polarised): 2.8 min on 16 vCPUs (AMD EPYC).", "r²SCAN+U+rVV10 single point, 8 runs (spin-polarised): from 51 s (76 atoms, 48 k-points) to 3.8 min (152 atoms, 24 k-points) on 16 vCPUs (AMD EPYC), summing to 18 min.", "Together these used 5.6 vCPU-hours."]}}